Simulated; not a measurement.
{"material": "amorphous SiO₂/largely crystalline HfO₂ with an oxide layer of 75% Dy and 25% Gd", "family": "dipole layers between amorphous silica and largely crystalline hafnia", "design": {"dopant": "Gd", "codopant": "Dy", "share": 75}, "added_cations_1e14_per_cm2": {"Dy": 5.44, "Gd": 1.81}, "method": "Learned potentials made this structure. NEP89 quenched the two films, and PET-MAD relaxed them, and then, with every mass set to 25 u, melted the middle of the stack at 5000 K, held it at 3200 K for 4.5 ps, cooled it to 1400 K in 9 ps and then to 100 K, and relaxed it. r²SCAN in VASP at 420 eV (PAW, Γ point, dipole correction) then relaxed it for up to 12 steps, towards 0.12 eV/Å. Atoms tagged 0 stayed where the potentials put them, and those tagged 2 moved as one body. A threshold shift is the vacuum step of a blank, which is the same stack with a layer of HfO₂, less this stack's. The learned potential is poor for open 4f shells, so it melted Y in place of Dy, and only the DFT relaxation tells the two apart. There Dy is trivalent, with its 4f electrons held in the core, so their levels are left out of the gap. The learned potential is poor for open 4f shells, so it melted Y in place of Gd, and only the DFT relaxation tells the two apart. There Gd is trivalent, with its 4f electrons held in the core, so their levels are left out of the gap. Our DFT code has no PAW file of Eu, Gd or Yb with 4f in the core, so VASP calculated these cells. The undoped ones are our DFT code's.", "check_against_measurements": "This method missed its check: for six elements, differences between mean shifts were 0.32 V off, where 0.25 was allowed and predicting no change gives 0.44. That supports a large change's direction, and not its size. The other quantities are unchecked. Measured with Dy alone, in other stacks: about −0.25 V from a 1 nm cap, of which an unknown share reached the interface (Van Elshocht et al., Journal of Vacuum Science and Technology B 27, 209, 2009). Measured with Gd alone, in other stacks: about −0.35 V from a cap of unknown dose, though +0.11 V without the gate's silicon overlayer (Caraveo-Frescas et al., Applied Physics Letters, 2012).", "limits": "There is no silicon channel, gate metal or fixed charge, and the layer was put at the interface by hand. The potentials have no explicit long-range electrostatics. PET-MAD's energies favour large dipoles more than r²SCAN's do, so it probably exaggerates differences between layers. The slab's free faces can set its gap. The melt's height is fixed by an assumed volume for each oxide, which the added thickness mostly repeats.", "note": "This is one small glass. Its step scatters from glass to glass by 0.6 to 1.2 V, depending on the layer, so only the mean of many is a prediction. A state's shares are of its weight inside VASP's PAW spheres, and another division would give other shares.", "caution": "Some of these results are doubtful; see the notes after them.", "zero_of_the_shifts": "The blank only adds HfO₂ to HfO₂, which should shift nothing, yet its vacuum step lies 0.26 ± 0.05 V from that of the stack with no layer, for an unknown cause. So the zero of these shifts is unsure by about that much, and those from the blank were mostly more negative than the measured ones.", "threshold_shift_of_all_cells_V": {"mean": -0.451, "standard_error": 0.075, "cells": 128, "mean_from_the_stack_with_no_layer": -0.186}, "r2SCAN": {"vacuum_step_hafnia_less_silica_eV": -0.859, "slab_gap_eV": 4.536, "highest_filled_state_shares": {"Si": 0.0, "O": 0.94, "Hf": 0.02, "Dy": 0.03, "Gd": 0.01}, "lowest_empty_state_shares": {"Si": 0.0, "O": 0.14, "Hf": 0.86, "Dy": 0.0, "Gd": 0.0}, "threshold_shift_V": -0.669, "largest_force_left_eV_per_angstrom": 0.231, "dopants": {"Dy": {"effective_coordination_number": 4.68, "oxygen_bond_angstrom": 2.221, "share_of_its_oxygens_on_Si": 0.63, "share_of_its_oxygens_on_Hf": 0.48}, "Gd": {"effective_coordination_number": 5.95, "oxygen_bond_angstrom": 2.334, "share_of_its_oxygens_on_Si": 0.27, "share_of_its_oxygens_on_Hf": 0.64}}, "Si_O_Si_bridges": 40, "oxygens_on_one_Si": 16, "O_O_bonds": 0}, "structure_from_the_learned_potentials": {"cell_angstrom": [10.5, 10.5, 29.0], "elements": "Si O O O O O O O O O Si O Si O O Si Si Si O O O O Si O O O O O Si O O Si O O O Si Si O O O O O O O O Si O Si O O Si Si Si O Si Si Si Si O O Si O O Si O O O Si O O Si O O O Hf Hf Hf O O Hf Hf O O O O Hf O O O Hf O O Hf O O O Hf O O Hf Hf Hf O Hf O O O O Hf O Hf O O O Hf Hf O O O O Hf O Hf O Hf O O O O Hf O O O O O O O Hf O O O O Hf Hf Dy O O Gd O O Dy Dy O Gd O O Dy O O Dy O Dy O O", "tags": "10111111100010110000100100100100111111000100100010111111100011001100011121121111111122221112121212122121122122222111212221212212122211211121122211111111111111111111", "positions_angstrom": [[6.612, 2.958, 14.06], [1.604, 3.578, 8.557], [9.198, 1.494, 9.586], [10.104, 4.353, 10.131], [9.267, 5.777, 12.35], [8.435, 9.543, 9.628], [7.108, 10.266, 12.302], [6.051, 4.881, 10.349], [5.232, 9.453, 10.741], [5.848, 6.997, 8.92], [1.526, 3.075, 7.024], [8.261, 9.441, 5.292], [7.961, 1.125, 12.378], [1.726, 1.472, 6.958], [9.653, 8.215, 11.639], [10.369, 6.994, 12.418], [8.939, 3.014, 5.939], [4.393, 4.19, 6.966], [9.164, 0.213, 7.416], [5.529, 4.785, 5.907], [3.707, 0.989, 10.362], [5.599, 0.946, 6.121], [9.341, 0.075, 5.798], [10.359, 7.211, 14.036], [7.541, 5.536, 7.477], [2.897, 3.779, 6.36], [2.578, 1.127, 13.915], [0.413, 10.182, 5.536], [8.28, 0.438, 8.736], [1.384, 6.641, 11.904], [4.138, 5.215, 8.198], [7.196, 8.347, 5.925], [2.229, 4.233, 11.106], [5.765, 8.019, 12.885], [0.628, 10.269, 10.233], [10.308, 1.054, 10.712], [1.348, 9.137, 9.337], [7.427, 4.333, 13.566], [1.435, 9.415, 7.776], [3.192, 10.084, 5.888], [8.231, 4.339, 5.235], [9.538, 0.783, 12.112], [5.116, 2.912, 7.661], [6.744, 0.899, 8.451], [8.394, 6.888, 9.692], [7.1, 5.345, 5.917], [7.702, 2.66, 6.962], [7.386, 6.855, 8.421], [2.851, 8.971, 9.869], [7.171, 6.848, 5.237], [1.017, 3.658, 10.082], [4.955, 5.766, 9.551], [3.573, 0.078, 14.627], [7.528, 2.372, 11.49], [4.101, 10.063, 9.742], [9.298, 8.228, 10.055], [5.664, 9.502, 12.318], [1.708, 10.411, 6.52], [7.702, 8.119, 7.454], [9.097, 1.572, 5.147], [3.28, 5.126, 14.91], [5.23, 2.951, 13.259], [4.488, 10.1, 8.117], [6.295, 1.896, 7.259], [0.246, 7.936, 9.37], [2.92, 9.145, 15.015], [5.653, 8.899, 5.942], [4.717, 10.113, 6.508], [10.487, 3.394, 6.45], [0.941, 2.2, 10.847], [2.688, 5.683, 11.71], [3.823, 6.233, 10.685], [4.684, 5.999, 23.853], [1.164, 6.0, 20.075], [2.625, 7.845, 19.576], [6.122, 9.502, 22.326], [10.361, 2.288, 18.504], [6.952, 9.714, 16.14], [10.442, 4.021, 14.262], [7.51, 0.798, 19.672], [10.405, 6.048, 18.45], [0.942, 4.176, 18.148], [6.326, 2.446, 20.299], [8.916, 5.385, 19.464], [2.242, 6.001, 23.802], [0.872, 2.501, 22.321], [9.934, 9.501, 23.853], [5.008, 0.752, 22.035], [6.374, 6.074, 20.166], [0.876, 4.038, 15.93], [8.828, 9.568, 19.97], [10.257, 7.751, 22.038], [7.373, 4.151, 19.746], [5.009, 7.75, 22.04], [6.319, 1.066, 18.01], [10.258, 4.252, 22.037], [10.285, 9.491, 18.519], [2.242, 2.501, 23.794], [2.853, 3.612, 15.372], [8.788, 4.249, 23.43], [6.125, 2.501, 22.331], [5.02, 6.039, 18.43], [9.934, 6.0, 23.853], [7.572, 7.892, 19.755], [6.335, 9.501, 20.079], [5.008, 4.25, 22.039], [2.284, 0.748, 21.839], [8.736, 2.608, 19.602], [0.873, 6.002, 22.327], [2.242, 9.504, 23.799], [3.536, 4.248, 23.427], [7.493, 2.504, 23.809], [7.536, 4.246, 21.846], [1.102, 0.675, 18.289], [2.529, 4.257, 19.6], [9.096, 5.457, 14.383], [7.536, 0.756, 21.846], [3.506, 2.37, 19.156], [7.535, 7.75, 21.845], [4.683, 9.5, 23.85], [3.536, 0.749, 23.424], [9.125, 7.69, 18.405], [6.122, 6.0, 22.329], [6.233, 4.342, 18.124], [3.537, 7.749, 23.428], [7.493, 9.504, 23.799], [10.024, 2.629, 16.575], [2.286, 4.252, 21.84], [1.151, 9.407, 20.179], [8.787, 7.75, 23.429], [9.936, 2.499, 23.85], [10.257, 0.75, 22.035], [3.881, 7.643, 17.932], [9.009, 0.657, 18.114], [4.683, 2.498, 23.853], [1.135, 2.551, 20.196], [1.183, 7.782, 18.08], [2.482, 0.77, 19.768], [7.493, 6.002, 23.801], [6.513, 7.621, 17.994], [9.98, 5.707, 16.385], [2.285, 7.75, 21.844], [0.873, 9.501, 22.325], [8.788, 0.75, 23.429], [1.286, 8.013, 15.711], [3.689, 6.046, 19.98], [3.39, 5.395, 13.201], [5.152, 9.568, 17.548], [4.724, 5.605, 15.399], [7.517, 6.594, 14.906], [5.83, 6.083, 13.615], [3.516, 1.995, 12.238], [7.718, 1.678, 13.933], [7.865, 1.136, 16.247], [3.618, 9.72, 19.345], [3.637, 4.609, 17.926], [8.107, 4.343, 10.957], [4.283, 0.619, 16.031], [1.99, 5.919, 15.488], [8.118, 8.005, 16.376], [10.044, 9.176, 16.456], [4.783, 2.773, 17.198], [6.466, 2.857, 15.68], [4.654, 10.43, 13.271]]}, "structure_after_r2SCAN": {"cell_angstrom": [10.5, 10.5, 29.0], "elements": "Si O O O O O O O O O Si O Si O O Si Si Si O O O O Si O O O O O Si O O Si O O O Si Si O O O O O O O O Si O Si O O Si Si Si O Si Si Si Si O O Si O O Si O O O Si O O Si O O O Hf Hf Hf O O Hf Hf O O O O Hf O O O Hf O O Hf O O O Hf O O Hf Hf Hf O Hf O O O O Hf O Hf O O O Hf Hf O O O O Hf O Hf O Hf O O O O Hf O O O O O O O Hf O O O O Hf Hf Dy O O Gd O O Dy Dy O Gd O O Dy O O Dy O Dy O O", "tags": "10111111100010110000100100100100111111000100100010111111100011001100011121121111111122221112121212122121122122222111212221212212122211211121122211111111111111111111", "positions_angstrom": [[6.429, 2.867, 13.754], [1.604, 3.578, 8.557], [9.264, 1.497, 9.513], [9.973, 4.256, 10.023], [9.142, 5.741, 12.131], [8.412, 9.559, 9.617], [7.134, 10.032, 12.211], [5.941, 4.921, 10.425], [5.229, 9.452, 10.638], [5.848, 6.997, 8.92], [1.526, 3.075, 7.024], [8.261, 9.441, 5.292], [7.84, 0.974, 12.146], [1.726, 1.472, 6.958], [9.584, 8.246, 11.607], [10.227, 6.948, 12.311], [8.939, 3.014, 5.939], [4.393, 4.19, 6.966], [9.164, 0.213, 7.416], [5.529, 4.785, 5.907], [3.603, 0.965, 10.286], [5.599, 0.946, 6.121], [9.341, 0.075, 5.798], [10.171, 7.093, 13.927], [7.541, 5.536, 7.477], [2.897, 3.779, 6.36], [2.441, 0.956, 13.557], [0.413, 10.182, 5.536], [8.28, 0.438, 8.736], [1.264, 6.676, 11.808], [4.138, 5.215, 8.198], [7.196, 8.347, 5.925], [2.106, 4.287, 11.025], [5.637, 7.861, 12.692], [0.646, 10.251, 10.237], [10.317, 1.036, 10.675], [1.335, 9.11, 9.329], [7.333, 4.174, 13.222], [1.435, 9.415, 7.776], [3.192, 10.084, 5.888], [8.231, 4.339, 5.235], [9.463, 0.78, 12.022], [5.116, 2.912, 7.661], [6.744, 0.899, 8.451], [8.38, 6.892, 9.677], [7.1, 5.345, 5.917], [7.702, 2.66, 6.962], [7.386, 6.855, 8.421], [2.836, 8.92, 9.849], [7.171, 6.848, 5.237], [0.922, 3.657, 10.027], [4.905, 5.809, 9.544], [3.468, -0.008, 14.341], [7.355, 2.146, 11.182], [4.058, 10.044, 9.706], [9.258, 8.238, 10.025], [5.629, 9.38, 12.214], [1.708, 10.411, 6.52], [7.702, 8.119, 7.454], [9.097, 1.572, 5.147], [3.129, 5.083, 14.744], [5.046, 2.989, 12.968], [4.488, 10.1, 8.117], [6.295, 1.896, 7.259], [0.205, 7.938, 9.339], [2.858, 9.058, 14.803], [5.653, 8.899, 5.942], [4.717, 10.113, 6.508], [10.487, 3.394, 6.45], [0.941, 2.201, 10.824], [2.572, 5.739, 11.605], [3.718, 6.284, 10.601], [4.435, 5.877, 23.389], [0.912, 5.868, 19.658], [2.386, 7.703, 19.163], [5.873, 9.38, 21.862], [10.154, 2.15, 18.085], [6.738, 9.602, 15.717], [10.341, 3.929, 13.866], [7.281, 0.679, 19.251], [10.149, 5.912, 18.058], [0.716, 4.041, 17.765], [6.096, 2.338, 19.849], [8.628, 5.361, 19.088], [1.993, 5.879, 23.338], [0.623, 2.379, 21.857], [9.685, 9.379, 23.389], [4.759, 0.63, 21.571], [6.091, 5.965, 19.71], [0.705, 3.874, 15.568], [8.565, 9.408, 19.544], [10.008, 7.629, 21.574], [7.124, 4.053, 19.305], [4.76, 7.628, 21.576], [6.129, 0.947, 17.609], [10.009, 4.13, 21.573], [10.044, 9.361, 18.134], [1.993, 2.379, 23.33], [2.694, 3.527, 15.001], [8.539, 4.128, 22.966], [5.876, 2.379, 21.867], [4.771, 5.915, 17.929], [9.685, 5.878, 23.389], [7.325, 7.736, 19.289], [6.09, 9.37, 19.602], [4.759, 4.128, 21.575], [2.034, 0.627, 21.375], [8.476, 2.552, 19.07], [0.624, 5.88, 21.863], [1.993, 9.383, 23.336], [3.287, 4.126, 22.963], [7.244, 2.382, 23.345], [7.287, 4.124, 21.382], [0.885, 0.531, 17.854], [2.303, 4.133, 19.171], [8.931, 5.298, 14.13], [7.286, 0.634, 21.382], [3.259, 2.242, 18.767], [7.286, 7.629, 21.381], [4.434, 9.378, 23.386], [3.287, 0.627, 22.961], [8.893, 7.573, 17.95], [5.873, 5.878, 21.865], [6.008, 4.253, 17.688], [3.288, 7.627, 22.964], [7.244, 9.382, 23.336], [9.888, 2.45, 16.145], [2.037, 4.13, 21.377], [0.899, 9.289, 19.753], [8.538, 7.628, 22.965], [9.687, 2.377, 23.386], [10.008, 0.628, 21.571], [3.6, 7.515, 17.497], [8.821, 0.531, 17.776], [4.434, 2.376, 23.389], [0.882, 2.398, 19.762], [0.929, 7.636, 17.703], [2.238, 0.638, 19.331], [7.244, 5.88, 23.338], [6.284, 7.483, 17.528], [9.745, 5.436, 16.055], [2.036, 7.628, 21.38], [0.624, 9.379, 21.861], [8.539, 0.628, 22.966], [1.173, 7.959, 15.458], [3.436, 5.918, 19.51], [3.27, 5.436, 13.066], [4.92, 9.424, 17.157], [4.58, 5.553, 15.238], [7.326, 6.394, 14.586], [5.656, 5.9, 13.312], [3.239, 2.113, 12.017], [7.511, 1.595, 13.639], [7.697, 1.012, 15.894], [3.352, 9.572, 18.945], [3.397, 4.456, 17.51], [7.973, 4.179, 10.856], [4.076, 0.629, 15.74], [1.805, 5.823, 15.303], [7.936, 7.927, 15.921], [9.866, 9.101, 16.076], [4.607, 2.629, 16.871], [6.291, 2.793, 15.36], [4.668, 10.317, 13.167]]}, "notes_on_the_results": {"known_limit": "Where our DFT code holds a lanthanide's 4f shell in the core, it uses pslibrary's PAW files with an added f projector. That projector was set by agreement with VASP, so a repeat in VASP isn't wholly independent. "}, "run_times": ["melt and quench of 2 cells with the learned potential PET-MAD, 64 runs (164 atoms): 3,601 to 6,739 s each on 4 vCPUs (AMD EPYC).", "r²SCAN relaxation in VASP, 128 runs (164 atoms): 1,107 to 6,938 s each on 16 vCPUs (AMD EPYC, Intel Xeon).", "HSE06 single point in VASP, 4 runs (164 atoms): 1,391 to 2,169 s each on 16 vCPUs (AMD EPYC, Intel Xeon)."]}